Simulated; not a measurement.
{"formula": "Zn2SnSiP4", "space_group": "I-4", "property": "orbital make-up of the electronic states", "method": {"name": "r²SCAN, with Löwdin's projections of the states", "program": "our DFT code", "known_error": "In our tests on 61 crystals, our DFT code and VASP agreed within 0.05 eV on a centre and 1 point on a share nine times in ten, but another choice of orbitals often changes a share by 10 to 60% of itself, and typically moves a centre by 0.1 eV, or by 0.3 for an early metal's d and 0.7 for a metal's p."}, "notes": ["Our DFT code projects the states on free atoms' orbitals, made orthogonal by Löwdin's method, and our own script averages over energy, so counts and shares are approximate.", "A shell's centre is the mean energy of the middle 80% of its filled states, over all its element's atoms, and its marks are the means around their 10% and 90% points. Its count includes its share of the bonds, so a formally empty shell has one too.", "In our tests against measurement (in arXiv:1505.05245 and arXiv:2007.11150), r²SCAN put the d states of Zn and Cd 1.6 to 3.2 eV too high.", "Energies are from the valence-band top, and states are counted down to −17 eV. A shell may have gaps between its marks, so its centre is a mean and needn't be a level. Weight in a distant band can pull a mark far out, and the centre too.", "The shares of the highest filled and the lowest empty state are means over any states that are degenerate with them. Those within 0.3 eV can differ, since a flatter band nearby can outweigh that state.", "The rest of the states lies in shells that aren't named, such as most elements' outer s, or in no orbital, as between the atoms. Most metals' empty p shells aren't projected on, so their neighbours' counts and shares take in part of that weight.", "These states are calculated without spin–orbit coupling, which would split Sn 5p.", "The remaining notes are on the crystal's structure and ground state.", "The gap in r²SCAN is typically 20 to 30% too narrow, by our tests."], "values": {"filled_shells": {"Zn 3d": {"electrons_per_atom": 10.0, "centre_eV": -6.78, "lower_mark_eV": -7.1, "upper_mark_eV": -6.2}, "Sn 5s": {"electrons_per_atom": 1.2, "centre_eV": -8.29, "lower_mark_eV": -12.1, "upper_mark_eV": -4.8}, "Sn 5p": {"electrons_per_atom": 2.2, "centre_eV": null, "lower_mark_eV": null, "upper_mark_eV": -1.5}, "Si 3p": {"electrons_per_atom": 2.4, "centre_eV": null, "lower_mark_eV": null, "upper_mark_eV": -2.3}, "P 3p": {"electrons_per_atom": 4.1, "centre_eV": -3.0, "lower_mark_eV": -6.7, "upper_mark_eV": -0.8}}, "shares_within_0.3_eV_of_the_valence_band_top_percent": {"P 3p": 85, "Zn 3d": 4, "Sn 5p": 3, "Si 3p": 1, "the rest": 7}, "shares_within_0.3_eV_of_the_conduction_band_bottom_percent": {"P 3p": 39, "Sn 5s": 20, "Sn 5p": 9, "Si 3p": 8, "Zn 3d": 1, "the rest": 24}, "shares_of_the_highest_filled_state_percent": {"P 3p": 87, "Zn 3d": 4, "Sn 5p": 1, "the rest": 7}, "shares_of_the_lowest_empty_state_percent": {"P 3p": 48, "Sn 5s": 29, "Si 3p": 3, "Zn 3d": 1, "the rest": 19}}, "structure": {"cell": {"a": 5.512, "c": 10.902}, "sites": [["Zn", "2a", 0, 0, 0], ["Zn", "2c", 0, 0.5, 0.25], ["Sn", "2b", 0, 0, 0.5], ["Si", "2d", 0, 0.5, 0.75], ["P", "8g", 0.2284, 0.2482, 0.8667]], "relaxed_in": "r²SCAN", "starting_structure": "a calculated one from the Open Quantum Materials Database"}, "ground_state": {"method": "r²SCAN", "program": "our DFT code", "energy_above_hull_meV_per_atom": 9, "magnetic_order": "none"}, "notes_on_the_results": {"notes": ["Part of Sn 5p lies far down, among the s bands, which pull its lower mark down to −11.1 eV, and can pull its centre too, which comes out at −4.73 eV, so neither is given as a value.", "Part of Si 3p lies far down, among the s bands, which pull its lower mark down to −11.1 eV, and can pull its centre too, which comes out at −5.63 eV, so neither is given as a value."]}, "run_times": {"this_property": ["Our DFT code, r²SCAN single point with density of states (8 atoms, 5×5×5 k-mesh, 11×11×11 k-mesh for the density of states): 9 s on 16 vCPUs (AMD EPYC)."]}}